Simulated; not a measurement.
{"series": "on hydroxylated monoclinic ZrO₂(001), with 7.5 bridging OH per nm²: first a precursor of Hf binds at O–H and loses NMe₂ as HNMe₂; and in this step the grafted group loses NMe₂ as HNMe₂ to another O–H", "what_changes": "the rest of the precursor", "about": "These values are gathered from the members' own records, and the series may have further members that aren't given here. A pair of members is compared in the methods that have both. The methods disagree on it if two put it in opposite orders, each by more than any stated margin, and it's otherwise too close to tell if one is within that margin. Signs are counted likewise. A percentage is null where the mean size is within the margin. Agreement between methods doesn't show that they're right.", "quantities": [{"quantity": "the reaction energy, in eV", "methods_and_checks": ["Plane-wave PAW DFT on slabs in the DFT code, with no zero-point terms. A learned potential proposed the structures, r²SCAN+rVV10 converged them, and any other method is a single point on those. This sort of step missed our check against measurements. Against 4 measured apparent activation energies, of silanes with silica's OH and of water with Al–CH₃, with zero-point terms added, r²SCAN+rVV10 was off by 0.27 eV on average (31% of their mean size), and too low in 2. On the same structures the error was 0.26 eV (30%) in HSE06-D3(BJ), 0.28 eV (33%) in rev-vdW-DF2, 0.48 eV (56%) in RPBE. Of 5 differences over 0.3 eV between those cases, r²SCAN+rVV10 had the right sign in 3, and was off by 0.45 eV (55%) on average. One reference was measured in supercritical CO₂, and one is our slope through two measured rates. No barrier of a metal precursor, or on a nitride, was checked. As a rough test of energies, one molecule's ligand exchanges in r²SCAN+rVV10 released this share of a whole cycle's measured heat, which includes the film's condensation: 72% for Al₂O₃. RPBE has no dispersion term, so can put a state that dispersion binds, as it does a large adsorbed molecule, far too high. The methods' agreement is therefore also counted without it."], "members": [{"member": "Hf(NMe₂)₄", "note": "Its own record lists a doubt.", "r²SCAN+rVV10": 0.58, "HSE06-D3(BJ)": 0.5, "rev-vdW-DF2": 0.43, "RPBE": -0.66, "ωB97M-V": 0.67}, {"member": "HfCp(NMe₂)₃", "note": "Its own record lists a doubt. Its largest rise ends at a product far above its lowest.", "r²SCAN+rVV10": 0.07, "HSE06-D3(BJ)": -0.03, "rev-vdW-DF2": -0.07, "RPBE": -1.31, "ωB97M-V": 0.15}], "agreement": {"margin": 0.03, "all methods but RPBE": {"on_each_member's_sign": {"agree": 1, "disagree": 1}, "on_each_pair's_order": {"agree": 1, "disagree": 0}}, "all methods": {"on_each_member's_sign": {"agree": 0, "disagree": 2}, "on_each_pair's_order": {"agree": 1, "disagree": 0}}, "HSE06-D3(BJ) against r²SCAN+rVV10": {"on_each_member's_sign": {"agree": 1, "disagree": 0, "too_close_to_tell": 1}, "on_each_pair's_order": {"agree": 1, "disagree": 0}, "mean_difference": -0.09, "mean_absolute_difference_as_percent_of_the_mean_size": 27.7, "mean_absolute_difference_in_changes_between_members_as_percent_of_their_mean_size": 3.9}, "rev-vdW-DF2 against r²SCAN+rVV10": {"on_each_member's_sign": {"agree": 1, "disagree": 1}, "on_each_pair's_order": {"agree": 1, "disagree": 0}, "mean_difference": -0.145, "mean_absolute_difference_as_percent_of_the_mean_size": 44.6, "mean_absolute_difference_in_changes_between_members_as_percent_of_their_mean_size": 2.0}, "ωB97M-V against r²SCAN+rVV10": {"on_each_member's_sign": {"agree": 2, "disagree": 0}, "on_each_pair's_order": {"agree": 1, "disagree": 0}, "mean_difference": 0.085, "mean_absolute_difference_as_percent_of_the_mean_size": 26.2, "mean_absolute_difference_in_changes_between_members_as_percent_of_their_mean_size": 2.0}, "RPBE against r²SCAN+rVV10": {"on_each_member's_sign": {"agree": 0, "disagree": 2}, "on_each_pair's_order": {"agree": 1, "disagree": 0}, "mean_difference": -1.31, "mean_absolute_difference_as_percent_of_the_mean_size": 403.1, "mean_absolute_difference_in_changes_between_members_as_percent_of_their_mean_size": 27.5}}}]}